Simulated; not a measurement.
{"formula": "Ag3Ga5", "space_group": "Imm2", "property": "plasma frequency and Fermi velocity", "method": {"name": "r²SCAN", "program": "The DFT code and BoltzTraP2 26.3.1", "known_error": "In our tests on 28 metals, its plasma frequencies missed the measured ones by 13% in the median and were mostly too high, most of all in the magnets Fe and FeSn, at 1.7 and 2.6 times the measured."}, "notes": ["BoltzTraP2 interpolated the bands from 5741 irreducible k-points. The sums over the Fermi surface are at 300 K, without spin–orbit coupling. The plasma frequency is Drude's, unscreened. All electrons are taken to have one mean free path λ, which isn't calculated. Correlations that make electrons heavier are left out."], "values": {"plasma_frequency_eV": 6.81, "rms_fermi_velocity_1e5_m_per_s": 10.1, "resistivity_times_mean_free_path_1e-16_ohm_m2": 11.3, "lowest_plasma_frequency_eV": 5.81, "highest_plasma_frequency_eV": 7.65, "resistivity_times_mean_free_path_along_best_axis_1e-16_ohm_m2": 9.4, "resistivity_times_mean_free_path_along_worst_axis_1e-16_ohm_m2": 14.8}, "structure": {"cell": {"a": 2.876, "b": 4.49, "c": 22.066}, "sites": [["Ag", "2a", 0, 0, 0], ["Ag", "2a", 0, 0, 0.2955], ["Ag", "2b", 0, 0.5, 0.384], ["Ga", "2a", 0, 0, 0.5388], ["Ga", "2a", 0, 0, 0.7675], ["Ga", "2b", 0, 0.5, 0.1618], ["Ga", "2b", 0, 0.5, 0.6191], ["Ga", "2b", 0, 0.5, 0.9182]], "relaxed_in": "r²SCAN", "starting_structure": "a calculated one from the Alexandria database"}, "ground_state": {"method": "r²SCAN", "program": "dft", "energy_above_hull_meV_per_atom": 98, "magnetic_order": "none"}, "notes_on_the_results": {"notes": ["The plasma frequency is 7.65 eV along a, 6.83 along b and 5.81 along c, with a root mean square of 6.81. On their own k-mesh, these sums have 0.31 states per eV and atom at the Fermi level.", "The resistivity times λ is 9.40 × 10⁻¹⁶ Ω m² along a, 10.9 along b and 14.8 along c, with a harmonic mean of 11.3."]}, "run_times": {"this_property": ["r²SCAN single point with band energies (8 atoms, 405 k-points, bands at 120 k-points): 39 s on 4 vCPUs (Intel Xeon).", "r²SCAN single point with band energies, 12 runs (8 atoms, 405 k-points): from 20 s (bands at 915 k-points) to 52 s (bands at 1,435 k-points) on 16 vCPUs, summing to 6.8 min.", "BoltzTraP2, band interpolation and Boltzmann transport, 4 runs (8 atoms, 7 bands): from 12 s (272 irreducible k-points) to 25 s (1,831 irreducible k-points) on 4 vCPUs (Intel Xeon), summing to 65 s.", "BoltzTraP2, band interpolation and Boltzmann transport (8 atoms, 7 bands, 5,741 irreducible k-points): 1.7 min on 32 vCPUs (AMD EPYC).", "Together these used 2.9 vCPU-hours."]}}